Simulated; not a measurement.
{"formula": "Li3BaCrN3", "space_group": "R-3", "property": "refractive index and optical absorption", "method": {"name": "r²SCAN by independent particles, moved to HSE06's gap, without excitons, local fields, phonons or spin–orbit coupling", "program": "dft", "known_error": "We have no test on magnets, and in our tests on 54 other crystals with direct gaps over 1.2 eV, it missed the refractive index measured below the gap by 3% on average."}, "notes": ["HSE06 can open a false gap in a magnetic chalcogenide, pnictide or intermetallic compound of V, Cr, Fe, Co or Ni that is really a metal, or make a real gap far too wide: in one of our tests three times the measured one.", "The onsets share the error of HSE06's gap. In our tests on 44 magnetic insulators of 3d metals, HSE06 missed the measured gap, mostly an edge of absorption, by 0.7 eV on average, and was usually too wide.", "The remaining notes are on the crystal's structure and ground state.", "r²SCAN can choose the wrong magnetic order, or give one to a crystal that really has none.", "r²SCAN puts the magnetic metals Cr, Fe and Co too low in energy beside many of their compounds, so this crystal's energy above the hull may be too high."], "caution": "Some of these results are doubtful; see the notes after them.", "structure": {"cell": {"a": 5.906, "c": 19.764}, "sites": [["Li", "18f", 0.0257, 0.3905, 0.3679], ["Ba", "6c", 0, 0, 0.162], ["Cr", "6c", 0, 0, 0.4324], ["N", "18f", 0.0068, 0.2861, 0.5951]], "relaxed_in": "r²SCAN", "starting_structure": "a guess, made by putting other elements into a structure that a learned potential had relaxed, and scaling its cell"}, "values": {"refractive_index_at_long_wavelengths": 2.77, "electronic_permittivity": 7.68, "refractive_index_at_589_nm": 3.03, "refractive_index_at_589_nm_by_polarisation": {"across c": 3.52, "along c": 2.16}, "birefringence_at_long_wavelengths": 0.217, "birefringence_at_589_nm": 1.784, "abbe_number": null, "onset_of_direct_absorption_at_1_per_μm_eV": 1.58, "onset_above_band_gap_eV": 0.02, "onset_of_direct_absorption_at_10_per_μm_eV": 1.68, "direct_absorption_at_589_nm_per_μm": 49, "efficiency_of_an_ideal_solar_cell_0.5_μm_thick_by_direct_absorption_percent": 30.3}, "ground_state": {"method": "r²SCAN", "program": "dft", "energy_above_hull_meV_per_atom": 54, "magnetic_order": "antiferromagnetic"}, "notes_on_the_results": {"notes": ["Every transition is moved up by 1.28 eV, which makes the least direct gap 1.58 eV, as in HSE06. That is also its band gap, to within 0.02 eV.", "The transition across r²SCAN's least direct gap is weak: its Kane energy 2|p|²/m is 0.07 eV, as a mean over polarisations (0.01 across c and 0.19 along c). No transition at that point up to 3.0 eV higher has a mean Kane energy of 1 eV. But absorption is strong just above that gap, so the transition across the least direct gap doesn't describe the edge.", "Some polarisation reaches 1 per μm at 1.58 eV, and at 1.73 eV all of them do, a spread of 0.15 eV. By axis, it is first reached at 1.65 eV across c and 1.58 eV along c.", "Up to 9 eV, the mean ε₂, smoothed by 0.1 eV, has peaks of 11 at 2.0 eV, 1.6 at 3.0 eV, 7.8 at 5.2 eV and 6.2 at 7.0 eV.", "Light of 589 nm lies above the direct gap, so the index there is the real part of a complex one, which we haven't tested and which can change fast with the wavelength. The mean index doesn't rise from 656 nm to 486, where it is 3.66 and 2.10, so it has no Abbe number.", "Sunlight (AM1.5G) offers 26.8 mA/cm² above the band gap of 1.56 eV, of which a film 500 nm thick on a mirror, with no reflection at its front, absorbs 26.0. With only the radiative loss of a perfect absorber with that gap, a film's efficiency would be 30.3%. That is as uncertain as the absorption near the edge.", "The shift exceeds the gap that it corrects, so the strength of the absorption near the edge is uncertain. Where that absorption is strong, the index is uncertain too, even at long wavelengths. In a magnet one shift for all transitions is crude, and those within an ion's own shell, which colour many such crystals, are missing.", "The order of its spins splits polarisations that the given structure makes alike, so the spread of the onsets is unsure, and the birefringence may owe something to that order.", "The remaining notes are on the crystal's structure and ground state.", "Without a U, the gap in r²SCAN of a compound with moments on an open d shell can be several times too narrow."]}, "run_times": {"this_property": ["HSE06 single point with band energies, 2 runs (32 atoms, 18 k-points, bands at 7 k-points, spin-polarised): 81 s to 3.7 min each on 16 vCPUs.", "PBEsol+U single point, 5 runs (32 atoms, 8 k-points, spin-polarised): 18 to 40 s each on 4 vCPUs (Intel Xeon), summing to 2.3 min.", "PBEsol+U search for the lowest filling of the orbitals (32 atoms, 8 k-points, spin-polarised, light settings): 12 min on 4 vCPUs (Intel Xeon).", "r²SCAN single point with independent-particle optics (32 atoms, 100 k-points, 225 bands, k·p interpolation between the k-points, spin-polarised): 4.2 min on 16 vCPUs (Intel Xeon).", "r²SCAN single point with independent-particle optics (32 atoms, 100 k-points, 1 k-point for the optics, 77 empty bands, spin-polarised): 2.8 min on 16 vCPUs (Intel Xeon).", "Together these used 4.1 vCPU-hours."]}}